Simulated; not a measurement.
{"formula": "MnF2", "space_group": "P4_2/mnm", "property": "the band gap in LAK, TASK, mTASK or HLE17, semilocal stand-ins for a hybrid", "method": {"name": "a meta-GGA made for gaps, starting from the crystal as relaxed in r²SCAN+U (U = 1.7 eV on Mn)", "program": "VASP 6.6.1", "settings": {"functional": "mTASK"}, "run_in": "mTASK", "in_general": "Each meta-GGA is self-consistent on the ground state's structure and magnetic order, without spin–orbit coupling. In our tests against measured gaps, mean errors for s–p semiconductors and wide-gap insulators were: TASK +0.1 and −0.5 eV, mTASK +0.4 and +0.5, LAK −0.2 and −2.4, HLE17 −0.3 and −1.7, and r²SCAN −0.6 and −2.5. All were low for oxides with empty d shells, and TASK averaged −0.7 in oxides and fluorides. VASP gives the levels, and our own scripts find the band edges. Any check in GPAW calls Libxc through a wrapper of our own for LAK and HLE17, and makes some of its PAW files afresh."}, "structure": {"cell": {"a": 4.887, "c": 3.319}, "sites": [["Mn", "2a", 0, 0, 0], ["F", "4f", 0.3051, 0.3051, 0]], "relaxed_in": "r²SCAN+U (U = 1.7 eV on Mn)", "starting_structure": "a measured one from the Crystallography Open Database"}, "values": {"band_gap_in_mTASK_in_eV": 6.19, "excess_of_the_least_direct_gap_over_the_band_gap_in_mTASK_in_eV": 0.02}, "notes_on_the_results": {"notes": ["Band gap in mTASK, by VASP, on the structure and in the magnetic order that r²SCAN+U gave: 6.19 eV, indirect, from X to Γ. The least direct gap is 6.22 eV, at Γ.", "Band gap in r²SCAN+U itself, by our DFT code in the ground state: 3.65 eV, indirect, from X to Γ.", "Moments within atomic spheres in mTASK: Mn 4.38 μB (r²SCAN+U has 4.26)."]}, "run_times": {"this_calculation": ["VASP, mTASK ground state and band-edge search, including its r²SCAN start (6 atoms, 175 k-points, spin-polarised): 4.1 min on 16 vCPUs (AMD EPYC)."]}}